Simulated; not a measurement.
{"formula": "CsAgZn2Cl6", "space_group": "C2/c", "property": "orbital make-up of the electronic states", "method": {"name": "r²SCAN+rVV10, with Löwdin's projections of the states", "program": "our DFT code", "known_error": "In our tests on 61 crystals, our DFT code and VASP agreed within 0.05 eV on a centre and 1 point on a share nine times in ten, but another choice of orbitals often changes a share by 10 to 60% of itself, and typically moves a centre by 0.1 eV, or by 0.3 for an early metal's d and 0.7 for a metal's p."}, "notes": ["Our DFT code projects the states on free atoms' orbitals, made orthogonal by Löwdin's method, and our own script averages over energy, so counts and shares are approximate.", "A shell's centre is the mean energy of the middle 80% of its filled states, over all its element's atoms, and its marks are the means around their 10% and 90% points. Its count includes its share of the bonds, so a formally empty shell has one too.", "In our tests against measurement (in arXiv:1505.05245 and arXiv:2007.11150), r²SCAN put the d states of Zn and Cd 1.6 to 3.2 eV too high.", "Energies are from the valence-band top, and states are counted down to −12 eV, or −17 for Cs 5p, Zn 3d and Cl 3p. A shell may have gaps between its marks, so its centre is a mean and needn't be a level. Weight in a distant band can pull a mark far out, and the centre too.", "The shares of the highest filled and the lowest empty state are means over any states that are degenerate with them. Those within 0.3 eV can differ, since a flatter band nearby can outweigh that state.", "The empty d shell of Cs isn't projected on, so the other atoms' shares take in part of that weight.", "These states are calculated without spin–orbit coupling, which would split Cs 5p.", "The remaining notes are on the crystal's structure and ground state.", "r²SCAN+rVV10 puts Cu's and Ag's filled d levels too high, so such a compound's gap is typically 1 to 2 eV too narrow, and can close."], "caution": "Some of these results are doubtful; see the notes after them.", "structure": {"cell": {"a": 13.225, "b": 12.185, "c": 6.973, "beta": 105.64}, "sites": [["Cs", "4e", 0, 0.2014, 0.25], ["Ag", "4e", 0, 0.6123, 0.25], ["Zn", "8f", 0.2185, 0.0916, 0.7924], ["Cl", "8f", 0.1097, 0.4352, 0.1307], ["Cl", "8f", 0.1373, 0.0206, 0.0187], ["Cl", "8f", 0.1649, 0.2636, 0.7155]], "relaxed_in": "r²SCAN+rVV10", "starting_structure": "a calculated one from the Alexandria database"}, "values": {"filled_shells": {"Cs 5p": {"electrons_per_atom": 6.0, "centre_eV": -6.9, "lower_mark_eV": -7.0, "upper_mark_eV": -6.2}, "Ag 4d": {"electrons_per_atom": 9.9, "centre_eV": -1.54, "lower_mark_eV": -3.1, "upper_mark_eV": -0.3}, "Zn 3d": {"electrons_per_atom": 10.0, "centre_eV": -6.02, "lower_mark_eV": -6.4, "upper_mark_eV": -4.6}, "Cl 3p": {"electrons_per_atom": 5.7, "centre_eV": -2.56, "lower_mark_eV": -4.9, "upper_mark_eV": -1.2}}, "shares_within_0.3_eV_of_the_valence_band_top_percent": {"Ag 4d": 50, "Cl 3p": 47, "Zn 3d": 1, "the rest": 2}, "shares_within_0.3_eV_of_the_conduction_band_bottom_percent": {"Cl 3p": 8, "the rest": 91}, "shares_of_the_highest_filled_state_percent": {"Ag 4d": 49, "Cl 3p": 49, "Zn 3d": 1, "the rest": 1}, "shares_of_the_lowest_empty_state_percent": {"Cl 3p": 6, "the rest": 94}}, "ground_state": {"method": "r²SCAN+rVV10", "program": "our DFT code", "energy_above_hull_meV_per_atom": 24, "magnetic_order": "none"}, "notes_on_the_results": {"notes": ["The highest energy at which Cs 5p holds most of the states is −6.77 eV, and the next band begins 0.35 eV above that.", "The rest of the states lies in shells that aren't named, such as most elements' outer s, or in no orbital, as between the atoms. At the conduction-band bottom it is so large that the named shells are a poor description. Most metals' empty p shells aren't projected on, so their neighbours' counts and shares take in part of that weight."]}, "run_times": {"this_property": ["Our DFT code, r²SCAN+rVV10 single point with density of states (20 atoms, 36 k-points, 441-point k-mesh for the density of states): 75 s on 16 vCPUs (Intel Xeon)."]}}